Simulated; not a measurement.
{"material": "amorphous SiO₂/largely crystalline HfO₂ with an oxide layer of 50% Dy and 50% P", "family": "dipole layers between amorphous silica and largely crystalline hafnia", "design": {"dopant": "Dy", "codopant": "P", "share": 50}, "added_cations_1e14_per_cm2": {"Dy": 3.63, "P": 3.63}, "method": "Learned potentials made this structure. NEP89 quenched the two films, and PET-MAD relaxed them, and then, with every mass set to 25 u, melted the middle of the stack at 5000 K, held it at 3200 K for 4.5 ps, cooled it to 1400 K in 9 ps and then to 100 K, and relaxed it. r²SCAN in our DFT code at 500 eV (PAW, Γ point, dipole correction) then relaxed it for up to 12 steps, towards 0.12 eV/Å. Atoms tagged 0 stayed where the potentials put them, and those tagged 2 moved as one body. The undoped stacks' and crystalline oxides' values were calculated beforehand in our DFT code, with the same PAW files. A threshold shift is the vacuum step of a blank, which is the same stack with a layer of HfO₂, less this stack's. The learned potential is poor for open 4f shells, so it melted Y in place of Dy, and only the DFT relaxation tells the two apart. There Dy is trivalent, with its 4f electrons held in the core, so their levels are left out of the gap. In trials with P alone, no chain of bonds joined the silica to the hafnia in 3 of 16 cells. The shift of such a cell is that of two separate faces with the oxide between them, and not of a bonded gate stack.", "check_against_measurements": "This method missed its check: for six elements, differences between mean shifts were 0.32 V off, where 0.25 was allowed and predicting no change gives 0.44. That supports a large change's direction, and not its size. The other quantities are unchecked. Measured with Dy alone, in other stacks: about −0.25 V from a 1 nm cap, of which an unknown share reached the interface (Van Elshocht et al., Journal of Vacuum Science and Technology B 27, 209, 2009). No measured shift was compared for P.", "limits": "There is no silicon channel, gate metal or fixed charge, and the layer was put at the interface by hand. The potentials have no explicit long-range electrostatics. PET-MAD's energies favour large dipoles more than r²SCAN's do, so it probably exaggerates differences between layers. The slab's free faces can set its gap. The melt's height is fixed by an assumed volume for each oxide, which the added thickness mostly repeats.", "note": "This is one small glass. Its step scatters from glass to glass by 0.6 to 1.2 V, depending on the layer, so only the mean of many is a prediction. A state's shares are as our DFT code divides it among the atoms, and another division would give other shares.", "caution": "Some of these results are doubtful; see the notes after them.", "zero_of_the_shifts": "The blank only adds HfO₂ to HfO₂, which should shift nothing, yet its vacuum step lies 0.26 ± 0.05 V from that of the stack with no layer, for an unknown cause. So the zero of these shifts is unsure by about that much, and those from the blank were mostly more negative than the measured ones. This layer's mean shift is negative from the blank and positive from the stack with no layer, so the calculation doesn't show which way it moves a threshold.", "threshold_shift_of_all_cells_V": {"mean": -0.204, "standard_error": 0.08, "cells": 128, "mean_from_the_stack_with_no_layer": 0.061}, "r2SCAN": {"vacuum_step_hafnia_less_silica_eV": -1.173, "slab_gap_eV": 4.497, "highest_filled_state_shares": {"O": 0.96, "Si": 0.0, "Hf": 0.04, "P": 0.0, "Dy": 0.0}, "lowest_empty_state_shares": {"O": 0.41, "Si": 0.0, "Hf": 0.57, "P": 0.0, "Dy": 0.02}, "threshold_shift_V": -0.652, "largest_force_left_eV_per_angstrom": 1.312, "dopants": {"Dy": {"effective_coordination_number": 4.68, "oxygen_bond_angstrom": 2.227, "share_of_its_oxygens_on_Si": 0.4, "share_of_its_oxygens_on_Hf": 0.7}, "P": {"effective_coordination_number": 3.92, "oxygen_bond_angstrom": 1.539, "share_of_its_oxygens_on_Si": 0.12, "share_of_its_oxygens_on_Hf": 0.69}}, "Si_O_Si_bridges": 42, "oxygens_on_one_Si": 12, "O_O_bonds": 0}, "structure_from_the_learned_potentials": {"cell_angstrom": [10.5, 10.5, 30.0], "elements": "O Si O O O O O O Si Si O O O Si O O O Si O O Si O O O Si Si O Si Si Si Si O O O O O O Si Si O Si O Si O O O O O Si Si O O O Si O O O Si O O Si O Si O O Si Si O O O O O Hf O O O Hf O O O O O O O O O Hf O Hf O O O O O O O Hf O O O O O Hf O Hf O O O Hf O Hf Hf Hf O O O Hf O Hf Hf O O O Hf Hf O Hf O Hf O O Hf O O O Hf O Hf Hf Hf O Hf O O O O O P O O O Dy P O O O Dy O P O O Dy O O Dy O O P", "tags": "110000110001111101010001101100011000100010010101110001001001010101101000212111222211222212122122111221111212222212121111211221222122111112122111111111111111111111111111", "positions_angstrom": [[0.833, 6.431, 11.308], [0.728, 1.285, 9.433], [7.84, 9.416, 5.82], [8.157, 5.403, 7.61], [1.144, 0.239, 6.067], [3.814, 4.537, 5.808], [5.03, 9.574, 10.684], [7.136, 8.625, 10.391], [5.002, 1.686, 6.343], [2.759, 5.348, 6.77], [5.724, 2.92, 5.597], [9.956, 1.736, 15.542], [6.89, 0.816, 9.78], [8.493, 2.436, 15.848], [4.779, 4.522, 12.541], [5.431, 7.17, 12.102], [7.448, 3.324, 9.118], [9.777, 6.621, 10.718], [1.737, 1.59, 8.189], [2.049, 6.776, 17.943], [8.158, 5.497, 5.982], [0.932, 2.723, 5.869], [3.029, 6.828, 6.189], [9.386, 5.313, 9.757], [7.582, 9.124, 14.226], [9.995, 9.21, 8.873], [9.899, 8.178, 10.128], [1.758, 2.281, 11.376], [6.322, 9.556, 6.386], [4.019, 7.942, 6.804], [8.679, 4.283, 8.66], [4.913, 5.319, 10.184], [8.794, 6.56, 11.96], [1.177, 5.092, 6.669], [6.14, 9.698, 8.004], [0.122, 8.522, 5.824], [5.013, 3.87, 15.593], [4.744, 5.787, 8.666], [5.435, 4.437, 6.051], [9.903, 0.354, 8.922], [4.609, 6.123, 13.004], [5.652, 0.36, 5.726], [0.051, 3.935, 6.447], [3.011, 6.28, 12.845], [9.838, 3.474, 7.842], [5.319, 2.76, 10.447], [8.956, 8.503, 7.86], [1.767, 0.758, 10.648], [1.471, 6.774, 12.744], [6.27, 2.213, 9.255], [4.578, 7.365, 8.241], [5.369, 8.294, 5.973], [9.338, 4.465, 5.493], [6.015, 8.622, 11.658], [8.583, 6.984, 5.582], [2.973, 9.179, 6.714], [0.412, 2.618, 10.401], [1.333, 9.26, 6.671], [5.412, 1.902, 7.888], [2.931, 3.382, 11.068], [9.041, 8.372, 6.238], [6.85, 9.761, 15.553], [1.845, 1.586, 6.57], [6.616, 9.383, 12.927], [5.596, 4.886, 7.614], [4.452, 3.978, 11.028], [6.29, 9.808, 9.612], [3.397, 1.702, 6.16], [1.544, 8.414, 13.121], [3.217, 5.222, 8.353], [0.969, 8.95, 8.228], [6.674, 5.241, 5.353], [6.454, 7.74, 24.221], [7.102, 4.653, 14.339], [10.41, 6.001, 24.594], [8.727, 4.1, 18.959], [10.208, 7.514, 20.356], [4.086, 4.239, 18.862], [2.352, 9.498, 24.642], [5.156, 9.489, 24.591], [2.67, 4.242, 22.818], [10.451, 4.253, 22.631], [4.377, 9.53, 20.998], [9.059, 5.995, 21.092], [2.352, 5.992, 24.636], [7.926, 0.743, 22.83], [6.452, 0.74, 24.218], [7.598, 9.494, 24.647], [10.099, 4.369, 20.498], [10.457, 0.744, 22.634], [7.74, 7.582, 14.551], [10.402, 2.505, 24.585], [2.676, 0.742, 22.826], [3.814, 5.936, 20.931], [5.207, 7.734, 22.633], [7.929, 7.747, 22.837], [4.914, 0.86, 20.316], [3.895, 7.904, 18.991], [10.406, 1.86, 18.592], [5.2, 4.239, 22.625], [2.346, 2.496, 24.636], [7.06, 0.404, 20.46], [8.216, 1.983, 19.273], [0.981, 5.985, 20.485], [0.51, 2.941, 17.015], [10.459, 7.758, 22.642], [6.283, 5.942, 20.092], [7.923, 4.248, 22.824], [3.79, 5.991, 23.108], [7.593, 2.494, 24.636], [9.041, 5.997, 23.121], [1.202, 4.246, 24.214], [1.174, 6.037, 16.022], [5.205, 0.736, 22.63], [5.245, 0.603, 18.136], [5.155, 5.985, 24.586], [2.396, 5.044, 19.363], [6.432, 2.691, 19.863], [5.298, 4.257, 20.422], [3.323, 0.512, 17.418], [5.151, 2.492, 24.583], [9.745, 6.317, 16.18], [8.525, 10.341, 18.694], [1.208, 7.747, 24.224], [1.203, 0.746, 24.219], [1.687, 4.178, 15.55], [3.792, 9.493, 23.113], [7.598, 5.99, 24.645], [9.036, 2.498, 23.111], [0.85, 4.673, 17.96], [10.408, 9.505, 24.605], [3.787, 2.493, 23.107], [4.063, 2.501, 21.059], [1.876, 10.068, 14.927], [2.184, 1.956, 16.688], [8.49, 5.593, 17.568], [0.616, 6.078, 13.937], [6.448, 4.241, 24.213], [6.224, 0.897, 16.237], [9.045, 9.497, 23.125], [2.677, 7.745, 22.829], [5.188, 7.559, 20.512], [9.366, 2.455, 20.954], [8.993, 9.263, 20.87], [9.262, 7.022, 18.716], [8.996, 9.856, 13.929], [7.32, 1.983, 14.879], [5.99, 5.013, 15.299], [7.763, 1.958, 17.271], [2.939, 0.831, 19.356], [3.94, 8.889, 13.991], [8.826, 5.977, 13.963], [2.458, 8.15, 18.548], [4.35, 1.092, 15.668], [9.11, 3.896, 16.256], [1.463, 3.463, 20.266], [0.218, 0.441, 13.888], [1.654, 2.108, 12.991], [7.831, 9.69, 19.878], [2.449, 9.227, 17.472], [5.088, 6.121, 14.588], [3.216, 2.814, 14.828], [6.86, 8.549, 19.68], [2.248, 7.607, 15.378], [1.088, 1.365, 20.424], [6.643, 5.549, 16.618], [1.442, 8.546, 19.639], [2.529, 8.77, 14.38]]}, "structure_after_r2SCAN": {"cell_angstrom": [10.5, 10.5, 30.0], "elements": "O Si O O O O O O Si Si O O O Si O O O Si O O Si O O O Si Si O Si Si Si Si O O O O O O Si Si O Si O Si O O O O O Si Si O O O Si O O O Si O O Si O Si O O Si Si O O O O O Hf O O O Hf O O O O O O O O O Hf O Hf O O O O O O O Hf O O O O O Hf O Hf O O O Hf O Hf Hf Hf O O O Hf O Hf Hf O O O Hf Hf O Hf O Hf O O Hf O O O Hf O Hf Hf Hf O Hf O O O O O P O O O Dy P O O O Dy O P O O Dy O O Dy O O P", "tags": "110000110001111101010001101100011000100010010101110001001001010101101000212111222211222212122122111221111212222212121111211221222122111112122111111111111111111111111111", "positions_angstrom": [[0.794, 6.432, 11.044], [0.672, 1.324, 9.386], [7.84, 9.416, 5.82], [8.157, 5.403, 7.61], [1.144, 0.239, 6.067], [3.814, 4.537, 5.808], [5.078, 9.623, 10.736], [7.122, 8.582, 10.382], [5.002, 1.686, 6.343], [2.759, 5.348, 6.77], [5.724, 2.92, 5.597], [10.06, 2.113, 15.012], [6.943, 0.789, 9.752], [8.648, 2.966, 15.075], [4.646, 4.434, 12.457], [5.5, 7.095, 12.05], [7.448, 3.324, 9.118], [9.714, 6.665, 10.633], [1.737, 1.59, 8.189], [2.21, 7.46, 17.452], [8.158, 5.497, 5.982], [0.932, 2.723, 5.869], [3.029, 6.828, 6.189], [9.342, 5.328, 9.733], [7.656, 9.299, 14.396], [9.995, 9.21, 8.873], [9.85, 8.258, 10.15], [1.676, 2.466, 11.204], [6.322, 9.556, 6.386], [4.019, 7.942, 6.804], [8.679, 4.283, 8.66], [4.974, 5.297, 10.16], [8.73, 6.635, 11.859], [1.177, 5.092, 6.669], [6.14, 9.698, 8.004], [0.122, 8.522, 5.824], [5.372, 3.746, 15.329], [4.744, 5.787, 8.666], [5.435, 4.437, 6.051], [9.903, 0.354, 8.922], [4.538, 6.097, 12.832], [5.652, 0.36, 5.726], [0.051, 3.935, 6.447], [2.997, 6.302, 12.454], [9.838, 3.474, 7.842], [5.343, 2.705, 10.438], [8.956, 8.503, 7.86], [1.624, 0.853, 10.684], [1.515, 6.969, 12.369], [6.304, 2.178, 9.239], [4.578, 7.365, 8.241], [5.369, 8.294, 5.973], [9.338, 4.465, 5.493], [6.027, 8.612, 11.699], [8.583, 6.984, 5.582], [2.973, 9.179, 6.714], [0.355, 2.745, 10.209], [1.333, 9.26, 6.671], [5.412, 1.902, 7.888], [2.922, 3.417, 10.771], [9.041, 8.372, 6.238], [6.857, 10.347, 15.343], [1.845, 1.586, 6.57], [6.827, 9.173, 12.976], [5.596, 4.886, 7.614], [4.447, 3.939, 10.897], [6.305, 9.782, 9.622], [3.397, 1.702, 6.16], [1.741, 8.61, 12.484], [3.217, 5.222, 8.353], [0.969, 8.95, 8.228], [6.674, 5.241, 5.353], [6.536, 8.589, 23.516], [6.99, 5.196, 13.964], [10.493, 6.85, 23.889], [8.951, 5.058, 18.124], [10.268, 8.352, 19.734], [4.244, 5.055, 18.19], [2.434, 10.346, 23.936], [5.239, 10.338, 23.885], [2.753, 5.091, 22.112], [10.534, 5.102, 21.926], [4.47, 10.371, 20.324], [9.132, 6.798, 20.389], [2.435, 6.84, 23.93], [8.009, 1.592, 22.125], [6.535, 1.589, 23.512], [7.681, 10.342, 23.942], [10.183, 5.159, 19.804], [10.54, 1.593, 21.929], [7.772, 7.83, 15.134], [10.485, 3.353, 23.88], [2.759, 1.591, 22.121], [3.931, 6.816, 20.23], [5.29, 8.583, 21.927], [8.012, 8.596, 22.131], [4.98, 1.701, 19.596], [4.002, 8.91, 18.248], [10.479, 2.7, 17.963], [5.282, 5.088, 21.92], [2.429, 3.345, 23.931], [7.158, 1.31, 19.713], [8.326, 2.821, 18.503], [0.997, 6.763, 19.701], [0.633, 3.566, 16.26], [10.542, 8.607, 21.936], [6.392, 6.843, 19.271], [8.006, 5.097, 22.119], [3.873, 6.84, 22.403], [7.676, 3.342, 23.931], [9.124, 6.846, 22.415], [1.285, 5.094, 23.509], [1.449, 6.528, 15.596], [5.288, 1.585, 21.924], [5.311, 1.449, 17.472], [5.238, 6.834, 23.881], [2.537, 5.701, 18.836], [6.613, 3.625, 19.098], [5.488, 5.118, 19.699], [3.4, 1.053, 16.781], [5.234, 3.341, 23.878], [10.047, 6.771, 15.988], [8.645, 11.183, 17.983], [1.291, 8.596, 23.519], [1.286, 1.595, 23.514], [1.912, 4.683, 14.926], [3.875, 10.342, 22.408], [7.681, 6.839, 23.94], [9.119, 3.346, 22.406], [1.324, 5.165, 17.306], [10.491, 10.354, 23.9], [3.87, 3.342, 22.401], [4.212, 3.366, 20.344], [2.084, 10.399, 14.128], [2.191, 2.371, 16.007], [8.372, 6.719, 17.075], [0.62, 6.556, 13.652], [6.531, 5.09, 23.508], [6.23, 1.673, 15.554], [9.128, 10.346, 22.42], [2.76, 8.594, 22.124], [5.262, 8.439, 19.79], [9.38, 3.304, 20.248], [9.062, 10.155, 20.187], [9.129, 8.159, 18.139], [9.136, 9.817, 13.978], [7.554, 2.369, 14.084], [5.96, 5.182, 15.08], [7.827, 2.779, 16.518], [3.012, 1.546, 18.712], [4.132, 9.152, 13.219], [8.898, 6.345, 13.915], [2.506, 8.901, 17.923], [4.348, 1.393, 14.966], [9.31, 4.448, 15.251], [1.542, 4.191, 19.758], [0.192, 0.628, 13.52], [1.558, 2.492, 12.796], [7.922, 10.573, 19.163], [2.26, 9.899, 16.794], [4.694, 6.014, 14.491], [3.324, 3.234, 14.209], [6.908, 9.467, 19.009], [2.544, 8.029, 14.796], [1.139, 2.115, 19.747], [6.498, 5.793, 16.363], [1.548, 9.296, 19.066], [2.74, 9.08, 13.674]]}, "notes_on_the_results": {"known_limit": "Where our DFT code holds a lanthanide's 4f shell in the core, it uses pslibrary's PAW files with an added f projector. That projector was set by agreement with VASP, so a repeat in VASP isn't wholly independent. "}, "run_times": ["melt and quench of 2 cells with the learned potential PET-MAD, 64 runs (168 atoms): 2,572 to 6,268 s each on 4 vCPUs (AMD EPYC, Intel Xeon).", "r²SCAN relaxation in our DFT code, 128 runs (168 atoms): 143 to 1,090 s each on 16 vCPUs (AMD EPYC, Intel Xeon).", "HSE06 single point in our DFT code, 4 runs (168 atoms): 658 to 1,428 s each on 16 vCPUs (AMD EPYC, Intel Xeon)."]}